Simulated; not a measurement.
{"material": "Hf0.5Zr0.5O2 with Nb on 6.25% of the cation sites and N on 3.12% of the anion sites, stress-free", "series": ["Hf0.5Zr0.5O2 with n Nb on cation sites and n N on anion sites, in a cell of 32 formula units, stress-free: the number n changes", "Fluorite oxides with 2 Nb on cation sites and 2 N on anion sites, in a cell of 32 formula units, stress-free: the host changes", "Hf0.5Zr0.5O2 with 2 X on cation sites and 2 N on anion sites, in a cell of 32 formula units, stress-free: the element X changes"], "method": "Plane-wave PAW DFT in our DFT code, with static nuclei, in a neutral periodic cell of 32 formula units, Hf15Zr15Nb2O62N2. Structures were searched with the learned potential PET-MAD, which also proposed the steps, and relaxed on r²SCAN+rVV10's forces at the k-point (¼, ¼, ¼). Values in r²SCAN, PBEsol and LDA are each relaxed again in that functional, on its own lattice, and HSE06's are single points on the r²SCAN+rVV10 structures. Energies, gaps and charges are taken on four k-points that include Γ, after a search for lower electronic states, which also tries spin in the main method, and in the others if the gap is narrow. A gap is between the last filled and the first empty level there, a defect's included. The smooth cutoff is centred at 570 eV, or 510 eV in HSE06. The cell's edges are free and its angles held. The polar phase's long axis is a, its polar and spacer layers alternate along b, and its polar axis is c. Space groups are those of the pure oxides. The starting state was tested for a plateau by relaxing its atoms further, towards 0.001 eV/Å, and then its cell if they moved, and any fall of over 0.5 meV per formula unit was kept. The reversed states and any minimum on a route weren't tested so. The cations are in one fixed quasi-random arrangement. Coordinations are Hoppe's effective ones, with their weighted bond lengths. The dopants' and vacancies' sites aren't searched again in the reversed state, so it can differ in energy. Uniform reversal is a climbing elastic band on which the rows of anions along c are held in step, as is the ions' net shift along a and b. The atoms are otherwise free. A barrier is its top over the starting state. That top wasn't tested for a second unstable direction, so a lower way may lie beside it. The polarisation is half the charge that a reversal moves along c, by Berry phases. Those phases, and the images' and the reversed state's energies, are at (¼, ¼, ¼). The steepest slope is the field along c at which the band's own path would run downhill throughout. Nothing is relaxed in a field, so it only estimates the intrinsic coercive field. Real films switch by nuclei and moving walls, at lower fields. The free path holds no atoms, and its barrier depends on the cell's size. It was searched with PET-MAD, on which its way between the saddles rests. The other methods have only the saddle that is highest in the main one.", "known_errors": ["The checks against measurements give mean differences, for r²SCAN+rVV10 unless another method is named. Our marks were set beforehand. A value's is in brackets, and changes between compositions or stresses have to be within 50% of their size, with 80% going the right way.", "The polarisation by the tetragonal route, against spontaneous ones inferred from Y-doped HfO2 films: 12% off on 3 values (mark 20%). This met our marks.", "That polarisation, against √3 times the remanent one of (111) HfO2 films with Ce, Y or Zr: 2.1 times as large on 5 values (mark 20%); the changes are 46% off; 2 of 2 go the right way. This missed our marks. A remanent value counts only the part of a film that is polar and switches.", "The steepest slope of a uniform reversal's energy against its polarisation, on the route where it's least, against the coercive fields along c of (111) HfO2 films with Ce, Y or Zr: 7.7 times as large on 5 values (mark 50%). This missed our marks. Films switch by nuclei and moving walls.", "Barriers have no measured values. Other dopants weren't checked, nor the effects of vacancies or strain.", "VASP's r²SCAN+rVV10 differs by 4% on 22 barriers (of 74 meV per formula unit on average).", "In undoped crystals, on 24 barriers (of 106 meV per formula unit on average), the differences from the RPA are 5% for r²SCAN+rVV10, 7% for r²SCAN, 5% for PBEsol, 9% for LDA and 12% for HSE06.", "The free path is searched twice, the second time harder, and the lower sound one is kept. ", "Our DFT code warns that the Berry phases' mesh is coarse, but 2×2×4 k-points changed 15 polarisations by 0.3% at most.", "Another quasi-random arrangement of the dopants changed 48 uniform barriers by 11% on average, and 37 meV per formula unit at most."], "starting_state": {"r²SCAN+rVV10": {"a_b_c_A": [5.251, 5.029, 5.062], "volume_per_cation_site_A3": 33.42, "by_element": {"Nb": {"coordination": 6.2, "bond_A": 2.052, "bader_charge_e": 2.78}, "Hf": {"coordination": 6.8, "bond_A": 2.134, "bader_charge_e": 2.72}, "Zr": {"bond_A": 2.145, "bader_charge_e": 2.69}, "O": {"coordination": 3.4, "bond_A": 2.133, "bader_charge_e": -1.35}, "N": {"coordination": 3.3, "bond_A": 2.082, "bader_charge_e": -1.58}}, "mean_anion_shifts_from_fluorite_A": {"tetragonal_along_a": 0.36, "polar_along_c": 0.282, "antipolar_along_c": 0.28}}, "gap_eV": {"r²SCAN+rVV10": 3.55, "HSE06": 4.54}}, "uniform_reversal": {"by the tetragonal structure": {"motion": "The threefold oxygens go back through their fluorite sites, and the same layers end polar.", "barrier_meV_per_formula_unit": {"r²SCAN+rVV10": 52.9, "r²SCAN": 56.0, "PBEsol": 51.4, "LDA": 51.6, "HSE06": 49.4}, "polarisation_uC_per_cm2": {"r²SCAN+rVV10": 53.1, "r²SCAN": 51.0, "PBEsol": 54.0, "LDA": 56.3}, "steepest_slope_as_a_field_there_and_back_MV_per_cm": {"r²SCAN+rVV10": [11.6, 13.8], "r²SCAN": [11.1, 15.0], "PBEsol": [11.5, 13.6], "LDA": [12.8, 14.1]}, "reversed_state's_energy_meV_per_formula_unit": {"r²SCAN+rVV10": -1.4, "r²SCAN": -1.3, "PBEsol": -2.3, "LDA": -2.6}, "r²SCAN+rVV10": {"tetragonal_minimum": "yes", "anions'_mean_travel_against_the_cations_A": 0.565, "effective_charge_of_an_anion_over_that_travel_e": -1.96, "images": {"charge_switched_uC_per_cm2": [0.0, 7.7, 15.2, 23.5, 34.6, 41.9, 53.5, 66.7, 75.3, 85.0, 92.3, 99.2, 106.2], "energy_meV_per_formula_unit": [0.0, 7.3, 23.9, 42.0, 51.1, 49.2, 45.9, 50.1, 53.0, 44.1, 25.4, 7.0, -1.4], "largest_force_left_eV_per_A": 0.04}}, "top": {"r²SCAN+rVV10": {"a_b_c_A": [5.222, 5.066, 5.069], "volume_per_cation_site_A3": 33.52, "by_element": {"Nb": {"coordination": 4.8, "bond_A": 1.978, "bader_charge_e": 2.73}, "Hf": {"coordination": 6.4, "bond_A": 2.126, "bader_charge_e": 2.73}, "Zr": {"coordination": 6.4, "bond_A": 2.141, "bader_charge_e": 2.69}, "O": {"coordination": 3.1, "bond_A": 2.125, "bader_charge_e": -1.35}, "N": {"coordination": 2.8, "bond_A": 2.035, "bader_charge_e": -1.57}}, "mean_anion_shifts_from_fluorite_A": {"tetragonal_along_a": 0.306, "polar_along_c": -0.11, "antipolar_along_c": -0.075}}, "gap_eV": {"r²SCAN+rVV10": 3.67, "HSE06": 4.67}}}, "with the layers changing roles": {"motion": "The spacer layers turn polar as the polar ones turn into spacers. Halfway is the Pbcn structure, or the tetragonal one where the antipolar shift vanishes.", "barrier_meV_per_formula_unit": {"r²SCAN+rVV10": 85.5, "r²SCAN": 58.2, "PBEsol": 88.2, "LDA": 134.5, "HSE06": 44.4}, "HSE06_along_the_band": {"about": "The r²SCAN+rVV10 top is image 8, where the start is 0. HSE06 was run on each inner image whose r²SCAN+rVV10 energy over the start is positive and exceeds 80% of HSE06's at that top, and its highest counts as its top. Its own path wasn't relaxed.", "energy_by_image_meV_per_formula_unit": {"2": 28.0, "3": 41.4, "4": 36.2, "5": 19.1, "6": 7.0, "7": 20.6, "8": 39.1, "9": 44.4, "10": 31.0}}, "another_way": "In r²SCAN+rVV10 this band keeps an antipolar shift halfway, as the Pbcn structure does. A second band to the same state, begun by the tetragonal structure, has a barrier of 58.5 meV per formula unit. So this route's other values aren't for the lowest way to that state.", "polarisation_uC_per_cm2": {"r²SCAN+rVV10": 54.7, "r²SCAN": 52.3, "PBEsol": 55.3, "LDA": 57.9}, "steepest_slope_as_a_field_there_and_back_MV_per_cm": {"r²SCAN+rVV10": [14.2, 14.6], "r²SCAN": [12.0, 11.3], "PBEsol": [14.1, 14.4], "LDA": [19.3, 19.0]}, "reversed_state's_energy_meV_per_formula_unit": {"r²SCAN+rVV10": 2.0, "r²SCAN": 2.1, "PBEsol": 4.4, "LDA": 4.8}, "antipolar_shift_near_halfway_A": {"r²SCAN+rVV10": 0.38, "r²SCAN": 0.39, "PBEsol": 0.38, "LDA": 0.33}, "r²SCAN+rVV10": {"anions'_mean_travel_against_the_cations_A": 0.573, "effective_charge_of_an_anion_over_that_travel_e": -1.99, "images": {"charge_switched_uC_per_cm2": [0.0, 11.1, 22.9, 33.9, 43.7, 50.5, 55.2, 59.3, 66.4, 75.5, 86.1, 98.0, 109.3], "energy_meV_per_formula_unit": [0.0, 14.6, 47.9, 75.1, 84.4, 79.7, 76.0, 80.4, 85.8, 77.6, 50.7, 16.6, 2.0], "largest_force_left_eV_per_A": 0.05}}, "top": {"r²SCAN+rVV10": {"a_b_c_A": [5.539, 5.01, 5.133], "volume_per_cation_site_A3": 35.61, "by_element": {"Nb": {"coordination": 5.0, "bond_A": 1.981, "bader_charge_e": 2.74}, "Hf": {"coordination": 5.8, "bond_A": 2.084, "bader_charge_e": 2.73}, "Zr": {"coordination": 5.8, "bond_A": 2.1, "bader_charge_e": 2.7}, "O": {"coordination": 2.9, "bond_A": 2.088, "bader_charge_e": -1.35}, "N": {"coordination": 2.2, "bond_A": 1.962, "bader_charge_e": -1.54}}, "mean_anion_shifts_from_fluorite_A": {"tetragonal_along_a": 0.494, "polar_along_c": -0.074, "antipolar_along_c": 0.312}}, "gap_eV": {"r²SCAN+rVV10": 3.81, "HSE06": 4.84}}}, "across the cation planes": {"motion": "The threefold oxygens go on through a plane of cations, by the Pbcm structure. That moves charge the opposite way to the other two routes.", "barrier_meV_per_formula_unit": {"r²SCAN+rVV10": 145.1, "r²SCAN": 156.9, "PBEsol": 147.8, "LDA": 146.6, "HSE06": 174.9}, "polarisation_uC_per_cm2": {"r²SCAN+rVV10": 67.0, "r²SCAN": 68.4, "PBEsol": 66.7, "LDA": 66.6}, "steepest_slope_as_a_field_there_and_back_MV_per_cm": {"r²SCAN+rVV10": [15.4, 15.0], "r²SCAN": [16.1, 15.6], "PBEsol": [15.9, 15.6], "LDA": [16.4, 16.3]}, "reversed_state's_energy_meV_per_formula_unit": {"r²SCAN+rVV10": 8.6, "r²SCAN": 9.9, "PBEsol": 7.1, "LDA": 5.8}, "r²SCAN+rVV10": {"anions'_mean_travel_against_the_cations_A": 0.689, "effective_charge_of_an_anion_over_that_travel_e": -2.03, "images": {"charge_switched_uC_per_cm2": [0.0, 8.8, 20.1, 34.3, 50.3, 68.0, 84.2, 99.9, 114.0, 125.2, 133.9], "energy_meV_per_formula_unit": [0.0, 9.5, 39.2, 84.7, 127.1, 145.1, 130.1, 92.1, 48.9, 18.6, 8.6], "largest_force_left_eV_per_A": 0.04}}, "top": {"r²SCAN+rVV10": {"a_b_c_A": [5.273, 4.975, 4.983], "volume_per_cation_site_A3": 32.68, "by_element": {"Nb": {"coordination": 5.5, "bond_A": 2.01, "bader_charge_e": 2.76}, "Hf": {"coordination": 6.1, "bond_A": 2.115, "bader_charge_e": 2.71}, "Zr": {"coordination": 6.1, "bond_A": 2.128, "bader_charge_e": 2.67}, "O": {"coordination": 3.0, "bond_A": 2.101, "bader_charge_e": -1.34}, "N": {"coordination": 3.5, "bond_A": 2.076, "bader_charge_e": -1.58}}, "mean_anion_shifts_from_fluorite_A": {"tetragonal_along_a": 0.367, "polar_along_c": 0.62, "antipolar_along_c": 0.621}}, "gap_eV": {"r²SCAN+rVV10": 3.62, "HSE06": 4.6}}}}, "easiest_uniform_route": {"r²SCAN+rVV10": "by the tetragonal structure", "r²SCAN": "by the tetragonal structure", "PBEsol": "by the tetragonal structure", "LDA": "by the tetragonal structure", "HSE06": "with the layers changing roles", "note": "r²SCAN+rVV10 counts the second band with the layers changing roles. The other methods have only the first bands."}, "lowest_free_path_found": {"search": "PET-MAD relaxed 14 paths, towards 3 reversed states. The one that was kept, by its r²SCAN+rVV10 top, began as the route by the tetragonal structure, taken as a moving front. It has 2 high summits in PET-MAD, of which r²SCAN+rVV10 refined 1. No path began from the second, lower band with the layers changing roles, which might have led to a lower one.", "barrier_meV_per_formula_unit": {"r²SCAN+rVV10": 51.5, "r²SCAN": 49.1, "PBEsol": 49.6, "LDA": 48.4, "HSE06": 47.3}, "r²SCAN+rVV10": {"barrier_eV_per_cell": 1.65, "barrier_over_the_lowest_uniform_one": 0.97, "rows_of_oxygen_at_the_top": {"under a fifth of the way": 0, "on their way": 8, "over four fifths of the way": 0}}, "top": {"r²SCAN+rVV10": {"a_b_c_A": [5.222, 5.067, 5.071], "volume_per_cation_site_A3": 33.54, "by_element": {"Nb": {"coordination": 4.8, "bond_A": 1.976, "bader_charge_e": 2.73}, "Hf": {"coordination": 6.4, "bond_A": 2.129, "bader_charge_e": 2.73}, "Zr": {"coordination": 6.4, "bond_A": 2.141, "bader_charge_e": 2.69}, "O": {"coordination": 3.2, "bond_A": 2.126, "bader_charge_e": -1.35}, "N": {"coordination": 2.8, "bond_A": 2.04, "bader_charge_e": -1.58}}, "mean_anion_shifts_from_fluorite_A": {"tetragonal_along_a": 0.307, "polar_along_c": -0.103, "antipolar_along_c": -0.073}}, "gap_eV": {"r²SCAN+rVV10": 3.69, "HSE06": 4.7}}}, "changes": {"from": "Hf0.5Zr0.5O2, stress-free", "the barrier to uniform reversal by the tetragonal structure, in meV per formula unit": {"r²SCAN+rVV10": -9.3, "r²SCAN": -5.1, "PBEsol": -7.8, "HSE06": -10.0, "methods_agree_on_the_sign": "yes"}, "the barrier to uniform reversal with the layers changing roles, in meV per formula unit": {"r²SCAN+rVV10": -12.8, "r²SCAN": -11.9, "PBEsol": -9.1, "LDA": -10.2, "HSE06": -9.9, "methods_agree_on_the_sign": "yes"}, "the barrier to uniform reversal across the cation planes, in meV per formula unit": {"r²SCAN+rVV10": -3.1, "r²SCAN": -4.9, "PBEsol": -4.6, "LDA": -1.7, "HSE06": -6.6, "methods_agree_on_the_sign": "too close to tell"}, "the barrier on the lowest free path found, in meV per formula unit": {"methods_agree_on_the_sign": "yes", "note": "The two paths lead to different reversed states, by different routes, which the methods can rank differently."}, "the polarisation that reverses by the tetragonal structure, in μC/cm²": {"r²SCAN+rVV10": -0.7, "r²SCAN": -1.0, "PBEsol": -0.5, "LDA": -0.4, "methods_agree_on_the_sign": "yes"}, "the polarisation that reverses across the cation planes, in μC/cm²": {"r²SCAN+rVV10": -0.3, "r²SCAN": -0.1, "PBEsol": -0.3, "LDA": -0.1, "methods_agree_on_the_sign": "too close to tell"}}, "r²SCAN+rVV10_structure_at_the_top_by_the_tetragonal_structure": {"cell_A": [[10.444, 0.0, 0.0], [0.0, 10.132, 0.0], [0.0, 0.0, 10.138]], "fractional_positions": {"Nb": "0.9957 0.0074 0.0299; 0.2578 0.5137 0.2844", "Hf": "0.9976 0.0060 0.5227; 0.0039 0.2474 0.7732; 0.9936 0.5030 0.5254; 0.9999 0.7499 0.2740; 0.2468 0.2517 0.5254; 0.2412 0.7455 0.5223; 0.5096 0.2463 0.2813; 0.5042 0.2504 0.7759; 0.4942 0.5037 0.0281; 0.4937 0.5042 0.5262; 0.5098 0.7419 0.2807; 0.7537 0.0042 0.7763; 0.7390 0.2419 0.0261; 0.7459 0.2441 0.5269; 0.7399 0.7459 0.0277", "Zr": "0.0002 0.2441 0.2649; 0.9935 0.5001 0.0231; 0.0037 0.7532 0.7764; 0.2569 0.0066 0.2774; 0.2559 0.0004 0.7717; 0.2488 0.2551 0.0273; 0.2525 0.5025 0.7748; 0.2479 0.7477 0.0227; 0.4896 0.0039 0.0276; 0.4940 0.0008 0.5254; 0.5070 0.7467 0.7745; 0.7552 0.9996 0.2734; 0.7587 0.4985 0.2765; 0.7554 0.5021 0.7753; 0.7494 0.7492 0.5281", "O": "0.1466 0.1174 0.1449; 0.1041 0.1259 0.3982; 0.1480 0.1221 0.6487; 0.0935 0.1125 0.8997; 0.0891 0.3597 0.1247; 0.1683 0.3759 0.3798; 0.0913 0.3634 0.6273; 0.1577 0.3579 0.8763; 0.1531 0.6223 0.1587; 0.1004 0.6226 0.4007; 0.1453 0.6201 0.6498; 0.1022 0.6190 0.9028; 0.0823 0.8652 0.1231; 0.1569 0.8654 0.3767; 0.0912 0.8659 0.6280; 0.1627 0.8569 0.8727; 0.3956 0.1436 0.1490; 0.3543 0.1328 0.4009; 0.3981 0.1328 0.6488; 0.3471 0.1283 0.8992; 0.3343 0.4044 0.1396; 0.4115 0.3807 0.3891; 0.3440 0.3841 0.6395; 0.4055 0.3780 0.8954; 0.4016 0.6456 0.1384; 0.3955 0.6330 0.6457; 0.3529 0.6273 0.8951; 0.3307 0.9000 0.1231; 0.4114 0.8893 0.3746; 0.3410 0.8864 0.6263; 0.4101 0.8836 0.8814; 0.6418 0.1157 0.1481; 0.6048 0.1142 0.3980; 0.6476 0.1190 0.6483; 0.5987 0.1188 0.8968; 0.5868 0.3627 0.1351; 0.6638 0.3568 0.3821; 0.5920 0.3653 0.6349; 0.6577 0.3653 0.8855; 0.6474 0.6153 0.1491; 0.6072 0.6108 0.3988; 0.6467 0.6202 0.6481; 0.6015 0.6182 0.8995; 0.5868 0.8623 0.1325; 0.6589 0.8582 0.3834; 0.5941 0.8665 0.6348; 0.6623 0.8647 0.8846; 0.8526 0.1317 0.3943; 0.8982 0.1320 0.6413; 0.8468 0.1455 0.8842; 0.8396 0.3768 0.1320; 0.9155 0.3879 0.3790; 0.8410 0.3860 0.6290; 0.9116 0.3944 0.8743; 0.8998 0.6215 0.1514; 0.8544 0.6321 0.3983; 0.8981 0.6301 0.6491; 0.8509 0.6392 0.8980; 0.8415 0.8661 0.1469; 0.9073 0.8837 0.3923; 0.8458 0.8825 0.6451; 0.9123 0.8984 0.8928", "N": "0.3530 0.6284 0.3915; 0.8949 0.1170 0.1372"}}, "run_times": ["tighter r²SCAN+rVV10 relaxations of the phases in our DFT code, 15 runs (96 atoms): 48 to 342 s each on 8 vCPUs (AMD EPYC, Intel Xeon).", "one route's r²SCAN+rVV10 relaxations and elastic bands in our DFT code, with starts and steps from PET-MAD, 4 runs (96 atoms): 592 to 1,743 s each on 8 vCPUs (AMD EPYC, Intel Xeon).", "a search for paths with PET-MAD, and its r²SCAN+rVV10 saddles in our DFT code, 2 runs (96 atoms): 1,298 to 2,800 s each on 16 vCPUs (Intel Xeon).", "r²SCAN+rVV10 single points in our DFT code, with a search for lower electronic states and Bader charges (96 atoms): 2,005 s on 8 vCPUs (Intel Xeon).", "the phases, bands and saddle relaxed again in r²SCAN, in our DFT code, with steps from PET-MAD (96 atoms): 2,242 s on 8 vCPUs (Intel Xeon).", "tighter r²SCAN relaxations of the phases in our DFT code (96 atoms): 257 s on 8 vCPUs (AMD EPYC).", "r²SCAN single points in our DFT code, with a search for lower electronic states (96 atoms): 743 s on 8 vCPUs (AMD EPYC).", "the phases, bands and saddle relaxed again in PBEsol, in our DFT code, with steps from PET-MAD (96 atoms): 1,429 s on 8 vCPUs (AMD EPYC).", "tighter PBEsol relaxations of the phases in our DFT code (96 atoms): 541 s on 8 vCPUs (Intel Xeon).", "PBEsol single points in our DFT code, with a search for lower electronic states (96 atoms): 310 s on 8 vCPUs (Intel Xeon).", "the phases, bands and saddle relaxed again in LDA, in our DFT code, with steps from PET-MAD (96 atoms): 1,774 s on 8 vCPUs (Intel Xeon).", "tighter LDA relaxations of the phases in our DFT code (96 atoms): 164 s on 8 vCPUs (AMD EPYC).", "LDA single points in our DFT code, with a search for lower electronic states (96 atoms): 199 s on 8 vCPUs (Intel Xeon).", "HSE06 single points in our DFT code, with a search for lower electronic states (96 atoms): 1,978 s on 16 vCPUs (AMD EPYC).", "r²SCAN+rVV10 single points in our DFT code, with a search for lower electronic states and Berry phases (96 atoms): 3,156 s on 8 vCPUs (Intel Xeon).", "r²SCAN single points in our DFT code, with a search for lower electronic states and Berry phases (96 atoms): 1,910 s on 8 vCPUs (AMD EPYC).", "PBEsol single points in our DFT code, with a search for lower electronic states and Berry phases (96 atoms): 645 s on 8 vCPUs (Intel Xeon).", "LDA single points in our DFT code, with a search for lower electronic states and Berry phases (96 atoms): 802 s on 8 vCPUs (Intel Xeon).", "r²SCAN+rVV10 single points in our DFT code, with a search for lower electronic states, 3 runs (96 atoms): 238 to 612 s each on 8 vCPUs (Intel Xeon).", "HSE06 single points in our DFT code, with a search for lower electronic states (96 atoms): 80 s on one H100."]}